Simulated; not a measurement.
{"formula": "Pt2AuIn", "space_group": "Cmmm", "property": "band gap", "method": {"name": "HSE06, without phonons or spin–orbit coupling", "program": "dft", "known_error": "In our tests HSE06 closed several narrow gaps, of up to 0.3 eV, and an optical one of 0.75 eV. A zero can also be false where the real crystal has a lower symmetry."}, "values": {"band_gap_eV": 0.0, "band_gap_with_spin_orbit_eV": null}, "structure": {"cell": {"a": 5.815, "b": 7.672, "c": 3.026}, "sites": [["Pt", "4e", 0.25, 0.25, 0], ["Au", "2c", 0.5, 0, 0.5], ["In", "2d", 0, 0, 0.5]], "relaxed_in": "r²SCAN", "starting_structure": "a calculated one from the Alexandria database"}, "ground_state": {"method": "r²SCAN", "program": "dft", "energy_above_hull_meV_per_atom": 87, "band_gap_eV": 0.0, "band_gap_with_spin_orbit_eV": 0.0, "magnetic_order": "none"}, "notes_on_the_results": {"notes": ["HSE06 with spin–orbit coupling wasn't run, since so plain a metal would have no gap with it either.", "The remaining notes are on the crystal's structure and ground state.", "Another structure of this formula, one built by analogy with a form of Pt₂CuIn, in space group P4/mmm, lies 76 meV per atom below the crystal."]}, "run_times": {"this_property": ["HSE06 single point with band energies (4 atoms, 250 k-points, bands at 9 k-points): 10 s on 16 vCPUs (Intel Xeon)."]}}